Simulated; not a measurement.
{"formula": "La6Cu6O17", "space_group": "C2/m", "property": "a calculation that gave no result", "of": {"calculation": "the vibrations' shifts with pressure"}, "method": {"name": "the vibrations' shifts with pressure, for the crystal as relaxed in r²SCAN", "program": "dft"}, "caution": "The crystal's structure or ground state is in some doubt; see the notes after the results.", "structure": {"cell": {"a": 6.731, "b": 11.681, "c": 10.493, "beta": 97.13}, "sites": [["La", "4i", 0.4564, 0, 0.7606], ["La", "8j", 0.048, 0.1666, 0.26], ["Cu", "2a", 0, 0, 0], ["Cu", "2c", 0, 0, 0.5], ["Cu", "4e", 0.25, 0.25, 0], ["Cu", "4h", 0, 0.3374, 0.5], ["O", "2d", 0, 0.5, 0.5], ["O", "4g", 0, 0.1667, 0], ["O", "4h", 0, 0.1684, 0.5], ["O", "4i", 0.113, 0, 0.6668], ["O", "4i", 0.1884, 0, 0.1418], ["O", "8j", 0.0973, 0.3375, 0.6693], ["O", "8j", 0.1972, 0.3305, 0.1416]], "relaxed_in": "r²SCAN", "starting_structure": "a calculated one from the Materials Project"}, "ground_state": {"method": "r²SCAN", "program": "dft", "energy_above_hull_meV_per_atom": 69, "magnetic_order": "none"}, "notes_on_the_results": {"notes": ["It stopped with an error.", "The remaining notes are on the crystal's structure and ground state.", "Learned potentials relaxed some other structures of this formula and put them higher, and DFT didn't calculate them, so one may still be lower.", "By the formula's charges, there are holes on its Cu or its anions, which r²SCAN may spread too far. So the real crystal may have moments or a gap, as most other salts with such holes do in our calculations."]}, "run_times": {"this_calculation": ["r²SCAN relaxation in a fixed cell, 7 runs (29 atoms, 245 k-points): from 1.7 min (4 steps) to 5.7 min (5 steps) on 16 vCPUs, summing to 19 min.", "The DFT code, check of an input that wasn't run, unfinished: 1 s on 16 vCPUs (AMD EPYC).", "Together these used 5.0 vCPU-hours."]}}